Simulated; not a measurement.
{"subject": "Diffusion of one Re adatom on Ni(100)", "series": ["Adatoms on Ni(100), in which the adatom changes", "Re adatoms on metals' fcc (100) faces, in which the substrate's metal changes"], "substrate": "The cell has Ni₈₀ and one adatom, in 10.05 × 10.05 Å at 90°, and is 23.0 Å high. It was cut from the fcc crystal (a = 3.554 Å in RPBE), with close-packed rows along x, and its lowest 32 atoms are held. In RPBE the slab's moments of over 0.3 μB are all parallel. The clean slab was relaxed in each semilocal method, also from one random shake, which found nothing lower by over 0.02 eV. No other reconstruction was tried, whatever the real face does.", "method": {"RPBE": "Plane-wave PAW in the DFT code, with a cutoff of 420 eV (the middle of a smooth one), 3 × 3 k-points centred on Γ, Gaussian smearing of 0.15 eV extrapolated to zero, and a dipole correction. Spin is collinear, with a free moment. Each site and saddle is converged to 0.03 eV/Å on DFT's own forces, and each saddle's DFT curvature along its path is negative or nearly zero, unless a doubt says otherwise. Forces had an SCF tolerance of 1e-6 eV an atom, which is looser than the default. Each energy had the default, and the program's search for lower electronic states. In a magnetic slab that search keeps the order of the slab's moments.", "r²SCAN+rVV10": "Converged in the same way at its own lattice constant (-2.5%), with a cutoff of 510 eV. Its points began at RPBE's, and it had no search of its own for other sites or paths.", "search": "The learned potential PET-OMat-S v1.0.0, corrected to this case's 14 RPBE points, proposed the structures. From 5 unlike places it found 1 site and traced 1 path between sites, and 2 exchanges with one surface atom, of which DFT followed the lowest if it came within about 0.6 eV of the hops. Every energy here is DFT's, but which sites a saddle joins, and the stability of each point in other directions, rest on that corrected potential.", "left_out": "The energies have no zero-point or thermal part, and no spin–orbit coupling. The cell is neutral, and the surface has no defects but those named."}, "known_errors": ["Against 87 measured barriers on flat faces, mostly of metals, r²SCAN+rVV10's median error is 26% (0.08 eV), more often too high than too low, which misses our mark of 20%. Between cases that share an adatom or a substrate and differ by over 0.1 eV, it has the right order in 169 of 186 pairs, with a mean error of 47% of the mean difference. The measurements have errors too, and those of different laboratories sometimes differ severalfold. On the 67 that all three have, the median errors are 25% in r²SCAN+rVV10, 26% in PBEsol and 19% in RPBE.", "Against 26 measured adsorption energies of metal atoms, nearly all on metals, r²SCAN+rVV10's median error is 26% (0.53 eV; always guessing the measured median gives 15%), and it binds too strongly in 21. That misses our mark of 10%.", "A harder search from other starts, begun on another potential, was made for 24 random cases of this sort. It changed none of 31 barriers by over 0.03 eV, and 2 more had a value in only one of the searches. Rearranged structures are only met by chance, and it met one over 0.1 eV below the usual search's lowest in 1 of those cases. In one its lowest site was 1.6 eV (20%) higher.", "In 15 random cases on flat metals, two more layers with a finer k-mesh and more vacuum changed barriers by a mean of 0.01 eV (2% of their mean size) and at most 0.03 eV, and adsorption energies by a mean of 0.04 eV (1% or less of their mean size) and at most 0.14 eV. In 1 case the larger cell gave no barrier. In one more the two cells' lowest sites were unlike structures, 2.8 eV apart.", "In 11 random cases on flat metals, a wider cell changed barriers by a mean of 0.01 eV (3% of their mean size) and at most 0.07 eV, and adsorption energies by a mean of 0.04 eV (1% of their mean size) and at most 0.11 eV. In one more the two cells' lowest sites were unlike structures, 1.1 eV apart."], "meanings": "An adsorption energy is from the clean slab and the free atom, and is negative where the atom binds. A barrier for hopping is the highest saddle on the lowest route that was found from the adatom's lowest site to a copy of it, less that site's energy. A structure counts as rearranged, and not as a site, if an atom of the slab has left its place, or if the adatom lies over 2 Å below where it would touch the slab from above (by covalent radii). In an exchange the adatom takes a surface atom's place, and that atom becomes the adatom. Its barrier also counts from the lowest site.", "doubts": ["Some of these results are doubtful; see the notes after them."], "energies_eV": {"barrier for hopping, in the easiest direction": {"RPBE": 1.158, "r²SCAN+rVV10": 0.995}, "barrier for exchange with a surface atom": {"RPBE": 0.735, "r²SCAN+rVV10": 1.001}, "adsorption energy": {"RPBE": -4.393, "r²SCAN+rVV10": -5.14}, "energy after an exchange, from the adatom's lowest site": {"RPBE": -1.268}, "adsorption energy in the rearranged structure": {"RPBE": -5.661}}, "rates_per_second": {"about": "At 25, 100, 250 and 400 °C, for crossing one copy of that saddle from the site that its barrier counts from, by transition-state theory with no tunnelling or recrossing. Every method takes RPBE's prefactors, which treat the adatom alone, on a held slab, as a quantum harmonic oscillator. The prefactors haven't been checked against measurements, and an error of 0.1 eV in a barrier changes a rate 49-fold at 25 °C and 5.6-fold at 400 °C.", "hopping, in the easiest direction": {"prefactor": "4.2e12, 4.2e12, 4.2e12, 4.1e12 (from vibrations of 3.4, 3.4 and 3.9 THz at the site, and 3.1 and 3.6 THz across the saddle)", "RPBE": "1.1e-7, 9.6e-4, 2.9e1, 8.9e3", "r²SCAN+rVV10": "6.4e-5, 1.5e-1, 1.1e3, 1.5e5"}, "exchange with a surface atom": {"prefactor": "4.2e12, 4.2e12, 4.2e12, 4.1e12 (assumed to be that for hopping in the easiest direction, so these rates may be tenfold off or more)", "RPBE": "1.6e0, 4.9e2, 3.4e5, 1.3e7", "r²SCAN+rVV10": "5.0e-5, 1.3e-1, 9.4e2, 1.3e5"}}, "routes_in_RPBE": {"barrier for hopping, in the easiest direction": "Routes of this height span the whole plane. On the corrected potential one of them has 1 move, of 2.5 Å, and advances by (0.0, 2.5) Å.", "barrier for exchange with a surface atom": "On the corrected potential the Ni atom that is pushed out ends 3.5 Å from where the adatom was."}, "sites_and_saddles_in_RPBE": {"lowest site": {"place": "a fourfold hollow", "nearest_neighbours_A": "4 Ni at 2.31", "height_over_the_clean_slab's_outermost_atom_A": 1.48, "most_displaced_atom_of_the_slab": "Ni, by 0.13 Å", "adatom's_Bader_charge_e": 0.08, "adatom's_Hirshfeld_moment_muB_along_the_top_layer's": 1.09, "change_in_the_work_function_eV": -0.29, "atoms_around_the_adatom_A": "Re 0.00 0.00 0.00; Ni -1.32 -1.31 -1.38; Ni 1.32 -1.32 -1.38; Ni 1.32 1.32 -1.38; Ni -1.31 1.32 -1.38; Ni 0.00 0.00 -3.16; Ni 0.00 -2.52 -3.20; Ni 2.52 0.00 -3.20; Ni 0.00 2.52 -3.20; Ni -2.52 0.00 -3.20"}, "saddle of the hop": {"energy_over_the_lowest_site_eV": 1.158, "place": "a bridge", "nearest_neighbours_A": "2 Ni at 2.26", "height_over_the_clean_slab's_outermost_atom_A": 1.72, "most_displaced_atom_of_the_slab": "Ni, by 0.16 Å", "adatom's_Bader_charge_e": 0.1, "adatom's_Hirshfeld_moment_muB_along_the_top_layer's": 2.77, "change_in_the_work_function_eV": -0.33, "adatom's_rough_share_of_the_motion_along_the_path": 0.91, "atoms_around_the_adatom_A": "Re 0.00 0.00 0.00; Ni -1.41 0.00 -1.77; Ni 1.41 0.00 -1.77; Ni 1.25 2.46 -1.65; Ni -1.25 -2.46 -1.65; Ni 1.25 -2.46 -1.65; Ni -1.25 2.46 -1.65; Ni 0.00 -1.26 -3.44; Ni 0.00 1.26 -3.44; Ni 3.80 0.00 -1.75; Ni -3.80 0.00 -1.75"}, "saddle of the exchange": {"energy_over_the_lowest_site_eV": 0.735, "nearest_neighbours_A": "1 Ni at 2.23, 2 Ni at 2.25, 1 Ni at 2.40, 1 Ni at 2.46", "height_over_the_clean_slab's_outermost_atom_A": 0.79, "most_displaced_atom_of_the_slab": "Ni, by 1.12 Å, with its neighbours 1 Re at 2.23, 2 Ni at 2.24 Å", "adatom's_Bader_charge_e": 0.15, "adatom's_Hirshfeld_moment_muB_along_the_top_layer's": 0.31, "change_in_the_work_function_eV": 0.04, "adatom's_rough_share_of_the_motion_along_the_path": 0.45, "atoms_around_the_adatom_A": "Re 0.00 0.00 0.00; Ni -1.57 -1.57 -0.19; Ni 1.85 -1.06 -0.70; Ni -1.06 1.85 -0.70; Ni 1.62 1.62 -0.69; Ni 0.33 0.33 -2.41; Ni 0.34 -2.14 -2.41; Ni -2.14 0.34 -2.41; Ni -0.83 -3.60 -0.78; Ni -3.60 -0.83 -0.78; Ni 2.86 0.36 -2.53; Ni 0.36 2.86 -2.53; Ni 1.64 -3.48 -0.80; Ni -3.48 1.64 -0.80; Ni -2.16 -2.16 -2.49"}, "end of the exchange": {"energy_over_the_lowest_site_eV": -1.268, "nearest_neighbours_A": "1 Ni at 2.36, 2 Ni at 2.45, 1 Ni at 2.46, 2 Ni at 2.48, 2 Ni at 2.52, 1 Ni at 2.53", "height_over_the_clean_slab's_outermost_atom_A": 0.0, "most_displaced_atom_of_the_slab": "Ni, by 2.37 Å, with its neighbours 1 Re at 2.36, 2 Ni at 2.43, 1 Ni at 2.46 Å", "place": "in the place of the atom that it pushed out", "adatom's_Bader_charge_e": 0.23, "adatom's_Hirshfeld_moment_muB_along_the_top_layer's": -0.02, "change_in_the_work_function_eV": -0.22, "atoms_around_the_adatom_A": "Re 0.00 0.00 0.00; Ni -1.18 -1.18 1.66; Ni 2.45 0.03 0.03; Ni 0.03 2.45 0.02; Ni -1.24 -1.24 -1.72; Ni -1.24 1.27 -1.73; Ni 1.27 -1.24 -1.73; Ni -2.52 0.04 0.05; Ni 0.04 -2.52 0.05; Ni 1.29 1.29 -1.75; Ni 0.02 0.02 -3.52; Ni -2.49 -2.49 0.05; Ni -2.49 2.53 0.01; Ni 2.54 -2.49 0.01; Ni 2.53 2.53 0.01"}}, "clean_surface": {"work_function_eV": {"RPBE": 4.72, "r²SCAN+rVV10": 5.06}, "top_layer's_d_band_centre_from_the_Fermi_level_eV": {"RPBE": {"Ni": -1.35}}, "largest_Hirshfeld_moment_of_an_atom_muB": {"RPBE": 0.75, "r²SCAN+rVV10": 0.79}}, "free_atom": {"moment_muB": {"RPBE": 5.0, "r²SCAN+rVV10": 5.0}}, "notes_on_the_results": {"doubts": ["The search met a structure in which the atom has gone beneath the surface, or displaced or reacted with its atoms, and which is 1.27 eV lower in RPBE. So any barriers are those of a metastable adatom. In RPBE that structure is the exchange's end."]}, "run_times": ["r²SCAN+rVV10 relaxation of a bulk metal in the DFT code (1 atoms): 9 s on 8 vCPUs (AMD EPYC).", "r²SCAN+rVV10 relaxation of a clean slab (80 atoms): 512 s on 16 vCPUs (AMD EPYC).", "RPBE relaxation of a bulk metal in the DFT code (1 atoms): 8 s on 8 vCPUs (AMD EPYC).", "RPBE relaxation of a clean slab, 2 runs (80 atoms): 27 to 224 s each on 16 vCPUs (AMD EPYC).", "search for sites and paths on the learned potential PET-OMat-S v1.0.0 (81 atoms): 93 s on 8 vCPUs (Intel Xeon).", "RPBE single points that steer the search in the DFT code, 4 runs (81 atoms): 17 to 36 s each on one H100.", "search for sites and paths on the learned potential PET-OMat-S v1.0.0, corrected to the DFT points so far, 3 runs (81 atoms): 97 to 183 s each on 8 vCPUs (AMD EPYC, Intel Xeon).", "RPBE points that settle a minimum, and its search for lower states, in the DFT code, 2 runs (81 atoms): 33 to 40 s each on one H100.", "RPBE points that settle a saddle, and its search for lower states, in the DFT code, 2 runs (81 atoms): 48 to 57 s each on one H100.", "RPBE single point of a clean slab, with the search for lower states, in the DFT code (80 atoms): 217 s on 16 vCPUs (AMD EPYC).", "RPBE states of a free atom in the DFT code (1 atoms): 10 s on 8 vCPUs (AMD EPYC).", "RPBE single points for the adatom's vibrations in the DFT code, 2 runs (81 atoms): 37 to 44 s each on one H100.", "r²SCAN+rVV10 single point of a clean slab, with the search for lower states, in the DFT code (80 atoms): 424 s on 16 vCPUs (AMD EPYC).", "r²SCAN+rVV10 states of a free atom in the DFT code (1 atoms): 32 s on 8 vCPUs (AMD EPYC).", "r²SCAN+rVV10 points that settle a minimum, and its search for lower states, in the DFT code (81 atoms): 77 s on one H100.", "r²SCAN+rVV10 points that settle a saddle, and its search for lower states, in the DFT code, 2 runs (81 atoms): 63 to 112 s each on one H100."]}